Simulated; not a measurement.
{"formula": "Ba2SnN2", "space_group": "Cmce", "property": "optical response and colour of a metal", "method": {"name": "r²SCAN", "program": "dft", "known_error": "In our tests on 21 metals, its reflectance near 633 nm missed the measured one by 4 percentage points in the median, but by 19 to 28 in copper, TiN and AuAl₂, and in an earlier test by 38 in VN."}, "notes": ["The spectrum is that of independent particles, without local fields or spin–orbit coupling. The free electrons' damping isn't calculated, but taken as 0.1 eV. The transitions between bands are smeared by 0.1 eV, and their lifetimes, which would smooth peaks and dips, are left out.", "A reflectance is a flat surface's at normal incidence, and the colour is that of its mirror reflection in daylight. They and ε are means over polarisations. The film is free-standing and has that mean ε, and the sunlight is AM1.5G. The sphere is far smaller than the wavelength, and a value for a range is a mean over photon energy."], "caution": "Some of these results are doubtful; see the notes after them.", "values": {"unscreened_plasma_energy_of_free_electrons_eV": null, "polarisation_of_plasmon_and_onset": "none, as they are those of the mean ε", "lowest_plasmon_eV": null, "interband_onset_eV": null, "reflectance_percent": {"450 nm": 29, "550 nm": 27, "633 nm": 26, "650 nm": 25}, "permittivity_at_633_nm": {"ε1": 8.6, "ε2": 3.2}, "interband_ε2": {"0.5 eV": 10, "0.75 eV": 2.0, "1 eV": 1.3, "1.25 eV": 1.6, "1.5 eV": 1.8, "2 eV": 3.3, "3 eV": 7.1, "5 eV": 5.9}, "colour_CIELAB": {"L*": 59, "a*": -1, "b*": -4, "C*": 4}, "sunlight_absorbed_by_an_opaque_piece_percent": 71, "daylight_through_a_10_nm_film_percent": 60, "width_of_hyperbolic_range_eV": 0.66, "absorption_of_a_small_sphere_in_water_um2_per_um3": {"400 to 700 nm": 7.6, "700 to 1350 nm": 6.2}, "mean_interband_ε2_from_800_to_2500_nm": 2.4}, "structure": {"cell": {"a": 5.766, "b": 12.38, "c": 13.362}, "sites": [["Ba", "8f", 0, 0.042, 0.1433], ["Ba", "8f", 0, 0.1452, 0.5492], ["Sn", "8f", 0, 0.245, 0.3155], ["N", "8f", 0, 0.0813, 0.3558], ["N", "8f", 0, 0.1603, 0.9435]], "relaxed_in": "r²SCAN", "starting_structure": "a calculated one from the Alexandria database"}, "ground_state": {"method": "r²SCAN", "program": "dft", "energy_above_hull_meV_per_atom": 137, "magnetic_order": "none"}, "notes_on_the_results": {"notes": ["In this method it is a semimetal, whose few free carriers depend on how the Fermi level is smeared. Their plasma energy comes out about 0.8 eV (1.3 along a, 0.3 along b and 0.5 along c), which is too rough to count as a value, and the plasmon gets none either.", "Up to 8 eV, the mean ε₂ of the transitions between bands has a local peak of 8.1 at 3.3 eV. It is already over 1 at 0.3 eV, the lowest energy that is looked at, so no onset is given.", "At 633 nm, by axis, ε is 5.5 + 1.3i along a, 10 + 2.3i along b and 10 + 5.9i along c. Depending on the polarisation, it reflects 17% along a, 28% along b and 32% along c, a contrast of 15 points.", "Between 0.5 and 5 eV, a small sphere of it in water absorbs with its most prominent peak at 1.02 eV, where its cross-section for each volume is 27 μm² per μm³ and ε is −3.5 + 1.4i for the polarisation that absorbs most. By 5 eV that cross-section has risen further, to 50. The sphere's plasmon needs ε₁ near −3.5 and a small ε₂.", "From 0.48 eV to 1.14 eV the crystal is hyperbolic: ε₁ is negative for one polarisation and positive for another, and in both larger in size than ε₂. The loss matters least at 0.88 eV, where ε is −7.8 + 2.5i along a, 9.6 + 0.88i along b and 9.7 + 0.71i along c. Its lower end is set by the negative ε₁, and just beyond it ε is −38 + 38i along a. Its upper end is set by the negative ε₁, and just beyond it ε is −0.97 + 1.1i along a.", "The remaining notes are on the crystal's structure and ground state.", "The ground state's bands, in r²SCAN, touch or overlap only slightly, and that functional can close a real gap."]}, "run_times": {"this_property": ["r²SCAN single point with independent-particle optics (20 atoms, 144 k-points, 262 bands, k·p interpolation between the k-points): 2.7 min on 16 vCPUs (Intel Xeon)."]}}